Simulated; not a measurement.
{"formula": "Sr2AgGaF8", "space_group": "C2/m", "property": "dielectric response", "method": {"name": "r²SCAN perturbation theory, at 0 K", "program": "dft", "known_error": "In our tests against measurements, in r²SCAN, electronic permittivities under 5, in transition metals' compounds, were typically 10% off (4 crystals), and static ones under 20 were 4% off (85, mostly measured at room temperature)."}, "notes": ["The indices and the reflectance, at normal incidence, hold well below the gap and above the vibrations, and the polarisability is by Clausius and Mossotti's relation. A single permittivity is a mean over directions, and the single index and the reflectance follow from the mean electronic permittivity. The principal indices are listed lowest first, and the birefringence is their spread.", "Tensors have x along a and y in the plane of a and b, and a Born tensor is that of the atom at its site's listed position, with a row for each direction of the field. An element's sites are numbered in the structure's order.", "The listed frequencies are harmonic, at Γ and transverse, with each degenerate set given once. Stability away from Γ wasn't calculated.", "The remaining notes are on the crystal's structure and ground state.", "r²SCAN puts Cu's and Ag's filled d levels too high, so such a compound's gap is typically 1 to 2 eV too narrow, and can close."], "caution": "Some of these results are doubtful; see the notes after them.", "structure": {"cell": {"a": 6.766, "b": 7.096, "c": 7.748, "beta": 94.69}, "sites": [["Ag", "2a", 0, 0, 0], ["Sr", "4i", 0.4431, 0, 0.7393], ["Ga", "2c", 0, 0, 0.5], ["F", "4i", 0.2694, 0, 0.4502], ["F", "4i", 0.3109, 0, 0.0188], ["F", "8j", 0.067, 0.1801, 0.6774]], "relaxed_in": "r²SCAN", "starting_structure": "a calculated one from the Alexandria database"}, "values": {"static_permittivity": 7.89, "electronic_permittivity": 2.27, "ionic_permittivity": 5.63, "refractive_index": 1.51, "principal_refractive_indices": [1.482, 1.515, 1.519], "birefringence": 0.037, "reflectance_below_the_gap": 0.041, "electronic_polarisability_Å3_per_formula_unit": 13.1, "static_permittivity_tensor": [[7.12, 0, -0.61], [0, 8.42, 0], [-0.61, 0, 8.14]], "electronic_permittivity_tensor": [[2.29, 0, 0], [0, 2.2, 0], [0, 0, 2.31]], "born_charges_e": [{"site": "Ag", "mean": 1.11, "tensor": [[1.56, 0, -0.04], [0, 0.59, 0], [-0.08, 0, 1.17]]}, {"site": "Sr", "mean": 2.49, "tensor": [[2.5, 0, 0.03], [0, 2.37, 0], [-0.01, 0, 2.6]]}, {"site": "Ga", "mean": 2.99, "tensor": [[3.05, 0, 0.02], [0, 2.77, 0], [0.19, 0, 3.14]]}, {"site": "F1", "mean": -1.13, "tensor": [[-1.54, 0, 0.1], [0, -0.74, 0], [0.1, 0, -1.12]]}, {"site": "F2", "mean": -1.14, "tensor": [[-1.47, 0, -0.07], [0, -0.72, 0], [-0.09, 0, -1.23]]}, {"site": "F3", "mean": -1.13, "tensor": [[-0.9, 0.08, -0.03], [0.09, -1.3, -0.22], [-0.03, -0.22, -1.2]]}], "infrared_active_frequencies_cm-1": [44, 54, 84, 97, 135, 139, 156, 191, 221, 240, 265, 283, 294, 347, 437, 446, 478, 501], "permittivity_that_each_adds": [0.08, 0.81, 0.77, 0.46, 0.38, 0.73, 0.87, 0.15, 0.06, 0.14, 0.12, 0.05, 0.5, 0.07, 0.12, 0.14, 0.1, 0.08], "other_optical_frequencies_cm-1": [8, 21, 77, 95, 145, 161, 209, 267, 286, 292, 308, 365, 376, 438, 539], "highest_polar_longitudinal_frequency_cm-1": 545}, "ground_state": {"method": "r²SCAN", "program": "dft", "energy_above_hull_meV_per_atom": 59, "magnetic_order": "none"}, "notes_on_the_results": {"notes": ["Of the 5.63 that the ions add to the mean permittivity, 0.87 comes from the vibration at 156 cm⁻¹ (kinetic energy 60% Sr, 20% F and 19% Ag), 0.81 from that at 54 cm⁻¹ (78% Ag and 11% F) and 0.77 from that at 84 cm⁻¹ (94% F). The polar vibrations' mean frequency, weighted by what each adds and taken over inverse squares, is 101 cm⁻¹. That leaves out those under 54 cm⁻¹, which together add only 0.08.", "The lowest optical vibration's kinetic energy is 100% F, and the highest one's 100% F.", "The lowest frequency is too near zero to tell whether the crystal would distort, since for such a vibration a real one under 20 cm⁻¹ can't be told from an imaginary one.", "The structure's symmetry forbids piezoelectricity."]}, "run_times": {"this_property": ["r²SCAN DFPT Γ-point phonons, permittivity and Born charges with their ground state (12 atoms, 75 k-points, further k-points of its own for the field's response): 40 s on 16 vCPUs (Intel Xeon)."]}}